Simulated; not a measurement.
{"formula": "Tl2CdSiS4", "space_group": "I-42m", "property": "band gap", "method": {"name": "HSE06, without phonons or spin–orbit coupling, but for the values that name the coupling", "program": "dft", "known_error": "In our tests on 56 compounds of Tl, Pb or Bi, HSE06 without spin–orbit coupling missed the measured gap by 0.5 eV on average, and was usually too wide."}, "notes": ["HSE06's band edges were sought on its k-mesh, at points where the ground state's bands lie at or near their edges, and where its own levels pointed to a narrower gap. So a place that symmetry doesn't fix is usually taken from those bands, and is only rough.", "The change that spin–orbit coupling makes to the gap is from HSE06 made self-consistent with it.", "In our tests on 16 gaps under 4 eV, HSE06 with the coupling was 0.2 eV narrower than measured on average, and it can be 1 eV narrower in an ionic crystal.", "Coordinates of k are in the reciprocal axes of the conventional cell."], "structure": {"cell": {"a": 7.723, "c": 6.455}, "sites": [["Tl", "4c", 0, 0.5, 0], ["Cd", "2a", 0, 0, 0], ["Si", "2b", 0, 0, 0.5], ["S", "8i", 0.1563, 0.1563, 0.2975]], "relaxed_in": "r²SCAN+rVV10", "starting_structure": "a calculated one, made by putting other elements into a structure from the Materials Project or the Crystallography Open Database and relaxing it with the learned potential PET-OMat"}, "values": {"band_gap_eV": 1.61, "gap_type": "indirect", "valence_top_at": "near k = (0, 0, 0.75)", "conduction_bottom_at": "zone-boundary point k = (1, 0, 0)", "least_direct_gap_eV": 1.64, "least_direct_gap_at": "zone-boundary point k = (1, 0, 0)", "band_gap_with_spin_orbit_eV": 1.39, "gap_type_with_spin_orbit": "indirect, but nearly direct", "least_direct_gap_with_spin_orbit_eV": 1.41}, "ground_state": {"method": "r²SCAN+rVV10", "program": "dft", "energy_above_hull_meV_per_atom": 14, "band_gap_eV": 1.33, "band_gap_with_spin_orbit_eV": 1.11, "magnetic_order": "none"}, "notes_on_the_results": {"notes": ["At their nearest, the two edges' k-points lie 0.24 Å⁻¹ apart."]}, "run_times": {"this_property": ["HSE06 single point with band energies, 2 runs (8 atoms): 5 s (3×3×3 k-mesh, bands at 2 k-points) and 27 s (5×5×5 k-mesh, bands at 3 k-points) on 16 vCPUs (AMD EPYC).", "HSE06+SOC single point with band energies (8 atoms, 3×3×3 k-mesh, bands at 2 k-points): 29 s on 16 vCPUs (AMD EPYC).", "Together these used 16 vCPU-minutes."]}}